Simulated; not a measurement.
{"formula": "Sc2Rh2Ga3Al", "space_group": "Cm", "property": "plasma frequency and Fermi velocity", "method": {"name": "r²SCAN", "program": "The DFT code and BoltzTraP2 26.3.1", "known_error": "In our tests on 28 metals, its plasma frequencies missed the measured ones by 13% in the median and were mostly too high, most of all in the magnets Fe and FeSn, at 1.7 and 2.6 times the measured."}, "notes": ["BoltzTraP2 interpolated the bands from 1101 irreducible k-points. The sums over the Fermi surface are at 300 K, without spin–orbit coupling. The plasma frequency is Drude's, unscreened. All electrons are taken to have one mean free path λ, which isn't calculated. Correlations that make electrons heavier are left out."], "structure": {"cell": {"a": 9.573, "b": 4.187, "c": 6.635, "beta": 90.34}, "sites": [["Sc", "2a", 0, 0, 0], ["Sc", "2a", 0.1544, 0, 0.505], ["Rh", "2a", 0.2788, 0, 0.0001], ["Rh", "2a", 0.8704, 0, 0.5035], ["Ga", "2a", 0.442, 0, 0.6988], ["Ga", "2a", 0.442, 0, 0.3012], ["Ga", "2a", 0.7086, 0, 0.8015], ["Al", "2a", 0.7184, 0, 0.1975]], "relaxed_in": "r²SCAN", "starting_structure": "a calculated one from the Open Quantum Materials Database"}, "values": {"plasma_frequency_eV": 4.64, "rms_fermi_velocity_1e5_m_per_s": 4.8, "resistivity_times_mean_free_path_1e-16_ohm_m2": 11.6, "lowest_plasma_frequency_eV": 4.26, "highest_plasma_frequency_eV": 5.11, "resistivity_times_mean_free_path_along_best_axis_1e-16_ohm_m2": 9.98, "resistivity_times_mean_free_path_along_worst_axis_1e-16_ohm_m2": 13.5}, "ground_state": {"method": "r²SCAN", "program": "dft", "energy_above_hull_meV_per_atom": 103, "magnetic_order": "none"}, "notes_on_the_results": {"notes": ["The plasma frequency is 5.11 eV along b, 4.50 at 2° from a and 4.26 at 2° from the normal to the ab plane, with a root mean square of 4.64. On their own k-mesh, these sums have 0.60 states per eV and atom at the Fermi level.", "The resistivity times λ is 9.98 × 10⁻¹⁶ Ω m² along b, 11.9 along a and 13.5 along c, with a harmonic mean of 11.6."]}, "run_times": {"this_property": ["r²SCAN single point with band energies, 5 runs (8 atoms, 320 k-points): from 14 s (bands at 164 k-points) to 35 s (bands at 320 k-points) on 16 vCPUs (Intel Xeon), summing to 2.2 min.", "BoltzTraP2, band interpolation and Boltzmann transport, 3 runs (8 atoms, 6 bands): from 5 s (164 irreducible k-points) to 12 s (1,101 irreducible k-points) on 4 vCPUs (Intel Xeon), summing to 23 s.", "Together these used 38 vCPU-minutes."]}}